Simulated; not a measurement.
{"formula": "RuSi", "space_group": "P2_13", "property": "a dopant's or impurity's charge states, levels and formation energy", "of": {"defect": "Ge on Si's site"}, "series": ["Guests on Si's site in RuSi (P2_13)", "Ge on Si's site in different crystals"], "results": {"r²SCAN": {"method": {"name": "r²SCAN supercell at one k-point, searched from several starting structures in PBEsol, corrected for its size, and set against HSE06's band edges, with the energies of the states that are stable or nearly so from a larger supercell of 160 atoms at four k-points", "program": "VASP 6.6.1 for the supercells and the alignment of the band edges, and our DFT code for the host's permittivities, gap in HSE06 and competing phases, with our own scripts for the search, the relaxations and the size correction", "known_error": "As it's run here, against 16 measured levels of s and p elements on a site (12 in Si or Ge), this method was 0.09 eV off on average, or 7% of the gap (34% at worst), where guessing mid-gap is 31% off. That passed our mark. It gave no value for 2 more. For impurities of all sorts it missed our pass mark in Ge, since it lacked over a fifth of the levels and it often mistook the change from one guest to another: 29 levels were 24% of the gap off on average, and mostly too high. The tests of the method as it's run here weren't blind: the calculation, and our rules for which values count, were refined after results on those cases had been seen, though nothing was fitted to them. Formation energies were checked only for 8 interstitial 3d metals in Si, and were 0.43 eV (16%) from measured ones on average, and mostly too low.", "formation_energies": "They are VASP's, all raised by 0.02 eV, which is our DFT code's difference from it on single points at a charge of 0, each with its own elements. That is because VASP's PAW files here are lighter."}, "values": {"host_band_gap_in_HSE06_eV": 0.74, "stable_charges": [0], "transition_levels": [], "formation_energy_with_fermi_level_at_valence_band_top_eV": {"0": 0.12}, "formation_energy_with_fermi_level_in_mid_gap_eV": 0.12, "growth_for_these_energies": {"favours_the_defect": "most", "chemical_potentials_from_elements_at_0_K_eV": {"Ge": -0.55, "Si": -1.32}, "in_equilibrium_with": ["elemental Ru", "solid Ru₂Ge₃ from the Materials Project"]}}, "bader_charges": {"method": "Bader's partition of r²SCAN's density in our DFT code, on VASP's structures and spins, in units of e. They are usually much smaller than formal charges.", "by_the_cell's_charge": {"0": {"guest": 0.32, "atom_that_it_replaces": 0.77, "nearest_neighbours": [{"element": "Ru", "count": 7, "mean_charge": -0.72, "in_the_perfect_crystal": -0.77}, {"element": "Si", "count": 6, "mean_charge": 0.75, "in_the_perfect_crystal": 0.77}]}}}, "second_code": {"method": "Our DFT code repeated the stable states in r²SCAN as single points on VASP's structures and spins, with its own PAW files and its own energies of the elements. It then searched each for a lower electronic state, with the spin free and the atoms held. The structures, the band edges, any change in a larger supercell and any hydrogen-like estimate are taken from the first calculation, so those aren't checked.", "formation_energy_from_the_elements_in_mid_gap": {"VASP_eV": 0.87, "dft_eV": 0.89, "difference_as_percent": 2.8}, "search_by_charge": {"0": "It found no state more than 0.05 eV lower."}}}, "HSE06": {"method": {"name": "HSE06 supercell at one k-point, with the atoms relaxed from where r²SCAN left them after a search in PBEsol, and corrected for its size, with r²SCAN's changes of energy in a larger supercell of 160 atoms at four k-points", "program": "Our DFT code, after the semilocal runs in VASP 6.6.1, with our own scripts for the search, the relaxations and the size correction", "known_error": "As it's run here, against 18 measured levels of s and p elements on a site (13 in Si or Ge), this method was 0.08 eV off on average, or 9% of the gap (36% at worst), and mostly too high, where guessing mid-gap is 32% off. That passed our mark. For impurities of all sorts it missed our pass mark in Ge, since it lacked over a fifth of the levels and it often mistook the change from one guest to another: 30 levels were 24% of the gap off on average, and mostly too high. The tests of the method as it's run here weren't blind: the calculation, and our rules for which values count, were refined after results on those cases had been seen, though nothing was fitted to them."}, "values": {"host_band_gap_eV": 0.74, "stable_charges": [0], "transition_levels": []}}, "DD-RSH-CAM": {"method": {"name": "DD-RSH-CAM supercell at one k-point, with the atoms relaxed from where r²SCAN left them after a search in PBEsol, and corrected for its size, with r²SCAN's changes of energy in a larger supercell of 160 atoms at four k-points", "program": "Our DFT code, after the semilocal runs in VASP 6.6.1, with our own scripts for the search, the relaxations and the size correction", "known_error": "As it's run here, against 16 measured levels of s and p elements on a site (13 in Si or Ge), this method was 0.10 eV off on average, or 10% of the gap (42% at worst), and mostly too high, where guessing mid-gap is 31% off. That passed our mark. It gave no value for 2 more. For impurities of all sorts it missed our pass mark in Ge, since it lacked over a fifth of the levels and it often mistook the change from one guest to another: 30 levels were 23% of the gap off on average, and mostly too high. The tests of the method as it's run here weren't blind: the calculation, and our rules for which values count, were refined after results on those cases had been seen, though nothing was fitted to them."}, "values": {"host_band_gap_eV": 0.47, "stable_charges": [0], "transition_levels": []}}}, "agreement": "The functionals r²SCAN, HSE06 and DD-RSH-CAM agree that this defect stays neutral, with no donor or acceptor level. These results aren't independent: the hybrids start from r²SCAN's structures and spins, or from each other's, and try no other charge, and r²SCAN takes HSE06's band edges.", "formation_energy_from_the_elements_in_mid_gap": {"about": "The guest comes from its element at 0 K, and any atom that it replaces returns to its own, so no compound limits their chemical potentials. The Fermi level is in the middle of HSE06's gap, and each method has its own lowest charge there. The elements have r²SCAN's structures and magnetic orders in each method, but for weak moments and moves worth under 0.05 eV, and any change that r²SCAN found in a larger supercell is added in each. Unless it's noted otherwise, the r²SCAN and rev-vdW-DF2 values are VASP's, shifted by our DFT code's difference from it on single points in r²SCAN. The HSE06 value comes from the same code and supercells as its levels, with no dispersion forces. The rev-vdW-DF2 value comes from single points in VASP on r²SCAN's structures and spins, at each charge within 0.5 eV of the lowest in r²SCAN. HSE06's and rev-vdW-DF2's formation energies haven't been checked against measurements.", "r²SCAN": {"program": "VASP, shifted towards our DFT code", "charge": 0, "energy_eV": 0.89}, "HSE06": {"program": "our DFT code", "charge": 0, "energy_eV": 0.85, "by_charge_with_fermi_level_at_valence_band_top_eV": {"0": 0.85}}, "rev-vdW-DF2": {"program": "VASP, shifted towards our DFT code", "charge": 0, "energy_eV": 0.84}, "agreement": {"on_the_sign": "they agree", "spread_eV": 0.05, "spread_as_percent_of_the_mean_size": 6}}, "explaining_quantities": {"about": "These are for the first supercell, and the charges that came out stable, except those whose energy is only an estimate. Each functional relaxes from the last one's structure, and stops once it's predicted to gain under 8 meV more (16 in r²SCAN, after its first step), so distances may be a few hundredths of an Å off its own minimum, or still the last one's. One k-point can split bonds that should be equal, by as much as 6% for a soft centre in a narrow gap, and so a splitting of that size doesn't show a real distortion. A guest's move off its site may be false too. Orbitals are Kohn–Sham ones at the supercell's one k-point, which misses the band edges, and count from that functional's own valence-band top with no correction for the cell's charge, so they aren't transition levels. The nearest atoms needn't all be bonded.", "host_band_edges_on_r²SCAN's_structure_with_the_mean_potentials_aligned": {"r²SCAN": {"valence_band_top_eV": 0.0, "conduction_band_bottom_eV": 0.29}, "HSE06": {"valence_band_top_eV": -0.31, "conduction_band_bottom_eV": 0.43}}, "host_static_permittivity_in_r²SCAN_principal_values": [49.6, 49.6, 49.6], "r²SCAN": {"moments_and_shares": "within VASP's atomic spheres", "nearest_atoms_of_the_replaced_atom_Å": {"Ru": [2.38, 2.41, 2.41, 2.42, 2.69, 2.69, 2.69], "Si": [2.92, 2.92, 2.93, 2.93, 2.93]}, "by_charge": {"0": {"no_atom_moved_in_this_functional": true, "nearest_atoms_Å": {"Ru": [2.42, 2.45, 2.46, 2.46, 2.7, 2.7, 2.71], "Si": [2.93, 2.94, 2.94, 2.94, 2.94]}, "guest_off_its_site_Å": 0.01, "largest_move_of_a_host_atom_Å": 0.06, "the_cell's_moment_μB": 0, "highest_filled_orbital": {"eV": -0.08, "percent_on_the_guest": 0}, "lowest_empty_orbital": {"eV": 0.3, "percent_on_the_guest": 0}}}}, "HSE06": {"moments_and_shares": "Hirshfeld's and Voronoi's, in our DFT code", "nearest_atoms_of_the_replaced_atom_Å": {"Ru": [2.37, 2.4, 2.4, 2.41, 2.7, 2.71, 2.71], "Si": [2.92, 2.92, 2.93, 2.93, 2.93]}, "by_charge": {"0": {"no_atom_moved_in_this_functional": true, "nearest_atoms_Å": {"Ru": [2.41, 2.44, 2.44, 2.45, 2.71, 2.72, 2.72], "Si": [2.93, 2.94, 2.94, 2.94, 2.94]}, "guest_off_its_site_Å": 0.01, "largest_move_of_a_host_atom_Å": 0.06, "the_cell's_moment_μB": 0, "highest_filled_orbital": {"eV": -0.16, "percent_on_the_guest": 1}, "lowest_empty_orbital": {"eV": 0.75, "percent_on_the_guest": 0}}}}, "DD-RSH-CAM": {"moments_and_shares": "Hirshfeld's and Voronoi's, in our DFT code", "nearest_atoms_of_the_replaced_atom_Å": {"Ru": [2.38, 2.41, 2.41, 2.41, 2.69, 2.7, 2.7], "Si": [2.92, 2.92, 2.93, 2.93, 2.93]}, "by_charge": {"0": {"no_atom_moved_in_this_functional": true, "nearest_atoms_Å": {"Ru": [2.42, 2.45, 2.45, 2.45, 2.7, 2.71, 2.71], "Si": [2.93, 2.94, 2.94, 2.94, 2.94]}, "guest_off_its_site_Å": 0.01, "largest_move_of_a_host_atom_Å": 0.06, "the_cell's_moment_μB": 0, "highest_filled_orbital": {"eV": -0.1, "percent_on_the_guest": 1}, "lowest_empty_orbital": {"eV": 0.47, "percent_on_the_guest": 0}}}}}, "structure": {"host": {"relaxed_in": "r²SCAN", "relaxed_by": "our DFT code", "cell": {"a": 4.705}, "sites": [["Ru", "4a", 0.1206, 0.1206, 0.1206], ["Si", "4a", 0.4124, 0.4124, 0.4124]], "starting_structure": "a calculated one from the Materials Project"}, "defect_in_r²SCAN": {"supercell_vectors_Å": [[0.0, -4.705, -9.41], [-9.41, 0.0, 4.705], [-4.705, 9.41, 0.0]], "the_16_nearest_atoms_from_the_guest_by_charge_Å": {"0": [["Ru", -1.39, -1.4, -1.4], ["Ru", 2.24, 0.98, -0.14], ["Ru", -0.13, 2.24, 1.0], ["Ru", 1.01, -0.15, 2.24], ["Ru", -2.51, 0.97, -0.15], ["Ru", -0.14, -2.51, 0.99], ["Ru", 0.99, -0.16, -2.51], ["Si", -1.53, 0.83, -2.36], ["Si", -2.36, -1.55, 0.83], ["Si", 0.85, 2.37, -1.52], ["Si", 0.83, -2.36, -1.53], ["Si", -1.52, 0.84, 2.37], ["Si", 2.37, -1.53, 0.85], ["Ru", -1.36, -1.37, 3.33], ["Ru", -1.36, 3.33, -1.37], ["Ru", 3.34, -1.37, -1.37]]}}}, "notes": {"on all the methods": ["Charges from +2 to −2 were calculated, in a supercell of 72 atoms whose images lie 10.5 Å apart. There, at one mean-value k-point, away from Γ, VASP relaxed 23 defect structures with PBEsol, and then, with r²SCAN, the best at each charge that the defect held. A relaxation stops, often at its first step in the second functional, once it is predicted to gain under 4 meV more in the first or 8 meV in the second (16 after its first step), and that gain is counted. One that runs out of steps may have up to 50 meV left. The size correction (after Kumagai and Oba) uses a static permittivity of 50. Across a direct gap of only 0.43 eV that permittivity may be too large, and so the correction too small. Of the structures in PBEsol, 4 began from random distortions, at a charge of 0. Where PBEsol left other forms near the best there, the lowest few were relaxed in r²SCAN too. That stage found no clearly lower state that is counted.", "An electron that might trap itself beside it wasn't sought.", "Only the nearest neighbours are listed, so longer bonds may be left out.", "Every value leaves out spin–orbit coupling, which in r²SCAN narrows the host's gap by 0.07 eV (25%).", "The host was relaxed with its symmetry kept. On a coarser k-mesh that both codes took, VASP's gap with the supercell's PAW files differs from our DFT code's in HSE06 by −0.002 eV (−0.3%), and in DD-RSH-CAM by −0.002 eV (−0.4%).", "DD-RSH-CAM's share of exact exchange comes from the electronic permittivity in r²SCAN, and wasn't made self-consistent. Fitted to the screening in the random-phase approximation on r²SCAN's bands, its inverse range is 1.54 Å⁻¹.", "The search can still miss a lower structure. In 91 settled defects of a random sample, twelve further random starting structures at each charge that they held lowered the least energy at some Fermi level by over 0.1 eV in 11, in r²SCAN's first supercell. The median of those falls was 0.4 eV (17% of the gap), and the largest 1.9 eV. Counting unstable charges too, 27 of 424 states fell by over 0.1 eV. This record's values include no such further random structures.", "To scale any error here, 0.1 eV is 13% of this crystal's gap in HSE06. The tests and other runs of ours that the methods' notes cite mostly used earlier builds of the programs."], "on r²SCAN": ["Aligned by the mean electrostatic potential, HSE06's valence-band top lies 0.31 eV below r²SCAN's, and its conduction-band bottom 0.14 eV above r²SCAN's, whose gap is 0.29 eV with the supercell's settings. Unless it is said below, a deep level stays put while those edges move, so its depth changes by that edge's shift.", "With r²SCAN, VASP also relaxed the states that are stable or nearly so in a larger supercell, of 160 atoms whose images lie 14.1 Å apart, and corrected them likewise. That changed their energies by 0.00 eV at 0. In that cell they and the perfect crystal were last relaxed with four k-points in place of one, which by itself changed their energies by up to 0.01 eV. The results include those changes, while the structures are the first cell's. Any other charge takes the change of the nearest one that was repeated. Counting from the valence-band top, the first cell alone gave no level in the gap.", "The defect is neutral at every Fermi level, with no level in the gap.", "At a charge of 0, it has 7 Ru at 2.42 to 2.71 Å and 6 Si at 2.94 Å, where Si had 7 Ru at 2.38 to 2.70 Å and 6 Si at 2.92 Å.", "The chemical potentials rest on energies at 0 K in r²SCAN, by our DFT code, of the elements, the host and any competing phases, each relaxed within its symmetry and searched for lower magnetic states in small cells. Those phases were picked from lists of known and predicted crystals by earlier calculations and learned potentials' estimates, so one may have been missed. Unmeasured cells that seem to be only the host with a little of the guest weren't counted."], "on HSE06": ["Our DFT code then relaxed the perfect cell and one of the defect's structures in HSE06, on the same lattice. The perfect cell's atoms moved by up to 0.02 Å, which gained 0.09 eV, and the defect's structures were given the same moves beforehand. The valence-band top and the gap of 0.74 eV are HSE06's by our DFT code for the crystal's own cell, whose atoms were relaxed likewise, but on a k-mesh and with its symmetry kept. That hardly changed the gap.", "At each structure's end our DFT code searched for a lower electronic state, with the net spin free. The atoms were held in that search, so it can miss a state that is lower only once they have moved. For the states that count it found none more than 0.03 eV lower.", "With r²SCAN, VASP also relaxed the states that are stable or nearly so in a larger supercell, of 160 atoms whose images lie 14.1 Å apart, and corrected them likewise. That changed their energies by 0.00 eV at 0. In that cell they and the perfect crystal were last relaxed with four k-points in place of one, which by itself changed their energies by up to 0.01 eV. HSE06 wasn't run in that cell, and its energies at those charges are given the same changes. Any other charge takes the change of the nearest one that was repeated.", "The defect is neutral at every Fermi level, with no level found in the gap. No positive state was found to be stable in the gap. No negative state was found to be stable in the gap.", "Counting from the valence-band top, the study from r²SCAN's energies, in the same gap, has no level in the gap.", "At a charge of 0, it has 7 Ru at 2.41 to 2.72 Å and 4 Si at 2.94 Å, where Si had 7 Ru at 2.36 to 2.72 Å and 4 Si at 2.93 Å.", "The defect's own relaxation in HSE06 gained 0.00 eV at 0."], "on DD-RSH-CAM": ["Our DFT code then relaxed the perfect cell and one of the defect's structures in DD-RSH-CAM, on the same lattice. The perfect cell's atoms moved by up to 0.01 Å, which gained 0.03 eV, and the defect's structures were given the same moves beforehand. The valence-band top and the gap of 0.47 eV are DD-RSH-CAM's by our DFT code for the crystal's own cell, whose atoms were relaxed likewise, but on a k-mesh and with its symmetry kept. That hardly changed the gap. DD-RSH-CAM's share of exact exchange falls from 100% at short range to 3% at long range, which is the inverse of the crystal's electronic permittivity, and is half way between at 0.3 Å. Where a band edge is made of d levels whose shell isn't full, DD-RSH-CAM's gap can be far too wide: by 1 to 3 eV in the monoxides from MnO to NiO (Liu et al., 2020, J. Phys.: Condens. Matter 32, 015502). In our tests it is 0.7 eV too wide in TiO₂, whose shell is empty, and in LiCoO₂, whose cobalt has no moment, it is 6.5 eV where HSE06 gives 4.2.", "At each structure's end our DFT code searched for a lower electronic state, with the net spin free. The atoms were held in that search, so it can miss a state that is lower only once they have moved. For the states that count it found none more than 0.03 eV lower.", "With r²SCAN, VASP also relaxed the states that are stable or nearly so in a larger supercell, of 160 atoms whose images lie 14.1 Å apart, and corrected them likewise. That changed their energies by 0.00 eV at 0. In that cell they and the perfect crystal were last relaxed with four k-points in place of one, which by itself changed their energies by up to 0.01 eV. DD-RSH-CAM wasn't run in that cell, and its energies at those charges are given the same changes. Any other charge takes the change of the nearest one that was repeated.", "The defect is neutral at every Fermi level, with no level found in the gap. No positive state was found to be stable in the gap. No negative state was found to be stable in the gap.", "Counting from the valence-band top, the study from r²SCAN's energies, in HSE06's gap of 0.7 eV, has no level in the gap.", "At a charge of 0, it has 7 Ru at 2.42 to 2.71 Å and 6 Si at 2.94 Å, where Si had 7 Ru at 2.37 to 2.71 Å and 6 Si at 2.92 Å.", "The defect's own relaxation in DD-RSH-CAM gained 0.00 eV at 0."]}, "run_times": ["HSE06 single point, with a search for lower states, in our DFT code (72 atoms): 328 s on 8 vCPUs (AMD EPYC).", "HSE06 relaxation, with a search for lower states, in our DFT code, 2 runs (72 atoms): 187 to 448 s each on 8 vCPUs (AMD EPYC).", "HSE06 band edges of the host in our DFT code (8 atoms): 9 s on 16 vCPUs (AMD EPYC).", "HSE06 relaxation of the host's own cell in our DFT code (8 atoms): 15 s on 8 vCPUs (AMD EPYC).", "HSE06 band edges of the host in our DFT code (8 atoms): 16 s on 8 vCPUs (Intel Xeon).", "DD-RSH-CAM single point, with a search for lower states, in our DFT code (72 atoms): 441 s on 8 vCPUs (AMD EPYC).", "DD-RSH-CAM relaxation, with a search for lower states, in our DFT code, 2 runs (72 atoms): 166 to 439 s each on 8 vCPUs (AMD EPYC).", "DD-RSH-CAM band edges of the host in our DFT code (8 atoms): 11 s on 16 vCPUs (AMD EPYC).", "DD-RSH-CAM relaxation of the host's own cell in our DFT code (8 atoms): 20 s on 8 vCPUs (AMD EPYC).", "DD-RSH-CAM band edges of the host in our DFT code (8 atoms): 23 s on 8 vCPUs (AMD EPYC).", "HSE06 single point of a reference in our DFT code, 2 runs (2 atoms): 9 to 18 s each on 8 vCPUs (AMD EPYC).", "r²SCAN single point, with a search for lower states, in our DFT code, 2 runs (72 atoms): 225 to 452 s each on 8 vCPUs (Intel Xeon).", "r²SCAN single point of a reference in our DFT code, 2 runs (2 atoms): 3 s each on 8 vCPUs (AMD EPYC)."]}